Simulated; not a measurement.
{"material": "amorphous In₆₅Ga₃₅ oxide", "family": "amorphous oxide semiconductors", "design": {"base": "In", "second": "Ga", "second_percent": 35, "third": null, "third_percent": 0, "fourth": null, "fourth_percent": 0}, "nominal_atomic_percent": {"Ga": 14.0, "In": 26.0, "O": 60.0}, "method": "One cell of this glass, which learned potentials quenched from the melt and DFT then relaxed. One cell's values scatter about the glass's. Springs kept the hot anions from pairing. So fast a quench leaves more disorder than a real glass has, and the composition may really crystallise or unmix. VASP then calculated the cells in r²SCAN+rVV10 at one k-point, without spin. A cell counts as relaxed if no force is over 0.15 eV/Å. A learned potential proposes how the ions follow a strain or a field, and directions in which it slides are pinned. That can leave one cell's modulus a fifth too high. The moduli are Voigt's averages, an upper bound. Neighbours are counted within 1.32 times the cation's usual distance to its three nearest anions, and their means are over the cations. The mean bond length averages each kind of bond's median. The formation energy is from the elements' crystals and molecules, whose runs had their own cutoff and k-meshes, with no correction. The electrons' responses are plain r²SCAN's. The spectrum is of independent electrons on a finer mesh, with the empty bands raised by HSE06's shift. Tauc's line is fitted where α is 30,000 to 200,000 per cm, and no gap is given where it ends well below the cells' lowest transitions. The index is at 633 nm, from ε∞ in a finite field, with that spectrum's dispersion.", "check_against_measurements": {"summary": "Against measurements on dense films and bulk glasses of oxides and oxynitrides, this method's mean error, and its root-mean-square error in a change, were: density 1% low and 5% (45 cases); Young's modulus 18% low and 21% (29 cases); index 1% high and 3% (34 cases); dielectric constant κ 3% low and 37% (76 cases); Tauc gap 13% low and 23% (31 cases, and 1 with no value). Over amorphous materials of all sorts, they were 1% high and 2% for 50 bond lengths, and 1% high and 13% for 53 coordination numbers. No formation energy or thermal conductivity was compared.", "properties": {"density": {"bar": "met", "least_change_taken_as_resolved": "12%"}, "Young's modulus": {"bar": "missed, with an error in a change of 21% (23% among films), against a bar of 11% and 64% for predicting no change", "least_change_taken_as_resolved": "26%"}, "refractive index": {"bar": "missed, with an error in a change of 4.1% among films, against a bar of 3.5% and 19% for predicting no change", "least_change_taken_as_resolved": "7%"}, "dielectric constant κ": {"bar": "missed, with an error in a change of 37% (45% among films), against a bar of 15% and 90% for predicting no change", "least_change_taken_as_resolved": "57%"}, "mean bond length": {"bar": "missed, with an error in a change of 2.7% among films, against a bar of 2% and 22% for predicting no change", "least_change_taken_as_resolved": "4%"}, "mean coordination number": {"bar": "missed, with an error in a change of 13% (15% among films), against a bar of 10% and 69% for predicting no change", "least_change_taken_as_resolved": "17%"}}}, "atoms_in_the_cell": {"Ga": 14, "In": 26, "O": 60}, "density_g_per_cm3": 6.527, "youngs_modulus_gpa": 112.012, "mean_coordination": 5.5, "mean_bond_length_angstrom": 2.087, "formation_energy_ev_per_atom": -1.87, "bulk_modulus_gpa": 108.03, "shear_modulus_gpa": 42.199, "failures": [], "structure_from_the_learned_potential": {"cubic_cell_side_angstrom": 10.802, "positions_angstrom": {"Ga": [[8.877, 5.729, 5.841], [5.891, 3.249, 0.972], [2.307, 9.496, 5.033], [8.269, 6.652, 0.826], [2.902, 6.303, 9.326], [2.934, 2.998, 10.494], [4.914, 9.054, 3.81], [10.736, 4.3, 0.758], [4.584, 3.418, 8.096], [6.712, 3.782, 6.006], [5.841, 5.961, 10.159], [10.662, 6.735, 3.129], [4.439, 0.155, 9.834], [10.194, 9.713, 4.955]], "In": [[6.919, 0.722, 8.624], [1.628, 1.199, 7.468], [9.929, 9.704, 1.922], [0.63, 4.192, 5.33], [0.624, 7.309, 7.265], [1.297, 0.361, 10.736], [4.479, 8.275, 7.598], [8.567, 1.675, 0.848], [9.916, 10.444, 8.614], [9.212, 1.696, 6.19], [6.813, 9.411, 1.104], [3.131, 6.578, 4.555], [8.467, 3.835, 3.4], [7.313, 8.789, 5.624], [4.595, 0.831, 6.276], [6.082, 6.207, 2.894], [0.642, 4.071, 8.566], [0.277, 7.482, 10.561], [6.793, 0.81, 3.768], [3.675, 3.537, 5.013], [3.732, 0.952, 2.439], [2.851, 8.607, 1.533], [7.982, 3.885, 9.02], [8.102, 7.702, 8.37], [3.124, 5.376, 1.76], [0.547, 1.886, 3.162]], "O": [[10.532, 0.075, 6.534], [3.363, 10.329, 0.353], [1.897, 3.218, 3.95], [10.559, 5.465, 6.848], [4.644, 7.081, 9.405], [8.194, 4.334, 7.002], [1.771, 4.122, 0.814], [2.582, 7.542, 7.915], [4.192, 1.948, 9.489], [7.794, 6.155, 9.805], [1.815, 1.322, 1.662], [4.637, 1.768, 4.219], [1.209, 10.443, 8.814], [5.994, 2.078, 7.365], [2.636, 0.141, 5.989], [8.911, 7.511, 6.342], [0.827, 8.504, 5.477], [4.296, 5.072, 3.535], [1.688, 6.62, 3.009], [6.515, 8.022, 3.856], [8.443, 10.435, 5.001], [7.034, 2.557, 2.332], [9.775, 8.279, 3.477], [0.902, 9.117, 0.903], [5.05, 4.347, 6.394], [8.759, 1.676, 8.276], [4.209, 7.548, 2.721], [8.932, 8.36, 0.554], [9.925, 0.309, 0.013], [3.034, 9.842, 3.348], [7.146, 2.592, 10.49], [0.966, 6.019, 9.215], [3.157, 4.413, 9.137], [1.445, 2.271, 9.578], [9.86, 3.998, 9.973], [10.287, 6.097, 1.262], [5.731, 10.242, 5.177], [0.143, 10.696, 3.546], [7.338, 5.125, 4.714], [2.512, 6.894, 0.33], [3.304, 2.466, 6.933], [5.924, 4.421, 9.058], [4.725, 10.315, 8.096], [7.472, 2.345, 5.068], [7.787, 5.308, 1.985], [9.977, 5.411, 4.219], [6.375, 7.696, 7.14], [2.392, 5.204, 5.838], [9.929, 3.009, 1.848], [5.463, 10.374, 2.475], [9.976, 2.739, 4.521], [5.216, 5.039, 0.909], [7.989, 9.784, 8.152], [6.456, 7.388, 0.946], [3.816, 8.33, 5.41], [6.207, 10.714, 10.41], [8.115, 0.004, 2.101], [0.354, 2.797, 6.963], [10.186, 8.211, 8.769], [4.166, 2.638, 1.211]]}}, "structure_relaxed_by_dft": {"cubic_cell_side_angstrom": 10.778, "positions_angstrom": {"Ga": [[8.841, 5.734, 5.817], [5.869, 3.238, 0.95], [2.298, 9.474, 5.016], [8.262, 6.627, 0.823], [2.903, 6.296, 9.305], [2.919, 2.982, 10.477], [4.912, 9.039, 3.802], [10.695, 4.287, 0.757], [4.573, 3.425, 8.089], [6.67, 3.786, 5.992], [5.836, 5.974, 10.164], [10.636, 6.727, 3.122], [4.445, 0.143, 9.824], [10.173, 9.684, 4.951]], "In": [[6.901, 0.73, 8.604], [1.625, 1.184, 7.459], [9.915, 9.696, 1.929], [0.613, 4.184, 5.322], [0.623, 7.286, 7.243], [1.304, 0.334, 10.712], [4.478, 8.261, 7.569], [8.541, 1.66, 0.835], [9.893, 10.402, 8.596], [9.182, 1.673, 6.168], [6.811, 9.371, 1.125], [3.125, 6.564, 4.569], [8.433, 3.816, 3.398], [7.309, 8.788, 5.604], [4.591, 0.84, 6.259], [6.079, 6.188, 2.91], [0.639, 4.055, 8.54], [0.289, 7.463, 10.535], [6.779, 0.82, 3.752], [3.647, 3.537, 5.018], [3.719, 0.952, 2.441], [2.852, 8.563, 1.541], [7.96, 3.879, 8.99], [8.08, 7.685, 8.344], [3.119, 5.327, 1.774], [0.546, 1.887, 3.149]], "O": [[10.519, 0.053, 6.529], [3.358, 10.281, 0.355], [1.893, 3.242, 3.915], [10.514, 5.45, 6.841], [4.647, 7.088, 9.372], [8.159, 4.339, 6.978], [1.751, 4.106, 0.817], [2.573, 7.545, 7.895], [4.201, 1.944, 9.476], [7.805, 6.136, 9.776], [1.809, 1.314, 1.651], [4.624, 1.775, 4.212], [1.217, 10.389, 8.795], [5.997, 2.106, 7.335], [2.635, 0.141, 5.976], [8.915, 7.526, 6.31], [0.831, 8.455, 5.449], [4.288, 5.053, 3.551], [1.693, 6.614, 3.009], [6.548, 8.038, 3.806], [8.429, 10.455, 4.996], [7.01, 2.547, 2.312], [9.735, 8.269, 3.479], [0.904, 9.08, 0.918], [5.014, 4.382, 6.392], [8.749, 1.675, 8.256], [4.221, 7.522, 2.736], [8.886, 8.365, 0.572], [9.909, 0.298, 0.011], [3.032, 9.817, 3.333], [7.12, 2.564, 10.444], [0.962, 5.999, 9.196], [3.151, 4.404, 9.121], [1.44, 2.246, 9.549], [9.832, 3.978, 9.942], [10.259, 6.094, 1.256], [5.729, 10.226, 5.166], [0.178, 10.665, 3.548], [7.292, 5.145, 4.691], [2.526, 6.858, 0.341], [3.293, 2.464, 6.925], [5.913, 4.426, 9.057], [4.736, 10.305, 8.068], [7.449, 2.368, 5.033], [7.769, 5.275, 1.976], [9.944, 5.392, 4.197], [6.368, 7.66, 7.098], [2.358, 5.21, 5.855], [9.894, 2.993, 1.847], [5.45, 10.366, 2.458], [9.954, 2.721, 4.511], [5.189, 5.025, 0.921], [7.957, 9.765, 8.107], [6.43, 7.349, 0.927], [3.825, 8.318, 5.404], [6.219, 10.666, 10.392], [8.103, 0.011, 2.114], [0.353, 2.779, 6.939], [10.156, 8.186, 8.757], [4.137, 2.638, 1.22]]}}, "run_times": ["melt and quench on the learned potential PET-MAD-S 1.6 (with VASP's single points, to correct its pressure), 6 runs (100 atoms): 2,674 to 4,573 s each on 16 vCPUs (AMD EPYC, Intel Xeon).", "r²SCAN+rVV10 relaxation in VASP, 6 runs (100 atoms): 3,053 to 5,642 s each on 16 vCPUs (AMD EPYC, Intel Xeon).", "r²SCAN response to a field in VASP, 4 runs (100 atoms): 2,464 to 3,543 s each on 16 vCPUs (AMD EPYC).", "r²SCAN+rVV10 force constants in VASP, 4 runs (100 atoms): 1,319 to 1,940 s each on 16 vCPUs (AMD EPYC, Intel Xeon).", "r²SCAN+rVV10 elastic constants in VASP, 6 runs (100 atoms): 2,730 to 4,389 s each on 16 vCPUs (AMD EPYC, Intel Xeon).", "HSE06 levels in VASP, 4 runs (100 atoms): 260 to 470 s each on 16 vCPUs (AMD EPYC).", "r²SCAN optical spectrum in VASP, 4 runs (100 atoms): 1,063 to 2,214 s each on 16 vCPUs (AMD EPYC, Intel Xeon)."]}